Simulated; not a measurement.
{"formula": "AsO2", "space_group": "Pc", "property": "one free layer's structure and bands, and the energy to peel it off the crystal", "method": {"name": "r²SCAN+rVV10, with HSE06 for the gap that is marked so", "program": "dft", "known_error": "In our tests its exfoliation energies lay within the wide scatter of measurements for three crystals and 35% under the one measurement for a fourth, the gaps of 11 monolayers were on average a fifth narrower than tunnelling spectra give on a substrate (which itself narrows them), and the ionisation energies of three dichalcogenides were within 0.15 eV of the usual values on a substrate, so that with the narrow gaps their affinities came out 0.4 to 0.6 eV too large, while wide-gap BN's ionisation energy was 1.5 eV too small. Those tests were all without HSE06."}, "notes": ["Energies are for each Å² that the layer has in the crystal.", "Here k is in the reciprocal vectors of the layer's cell.", "The layer's values leave out spin–orbit coupling.", "The layer was relaxed with about 14 Å of vacuum between its images, keeping its symmetry, and wasn't tested for distortions or unstable vibrations. Its cell is converged to about 0.3% by its stress, with any steps made between relaxations in fixed cells.", "The space group and the ground state are the bulk crystal's, as are the sizes of the errors in the later notes, though their warnings about the method hold for the layer too.", "The remaining notes are on the crystal's structure and ground state.", "The gap in r²SCAN+rVV10 is typically 20 to 30% too narrow, by our tests."], "caution": "Some of these results are doubtful; see the notes after them.", "values": {"exfoliation_energy_meV_per_Å2": null, "exfoliation_energy_without_relaxing_the_layer_meV_per_Å2": 44.2, "layer_band_gap_eV": null, "layer_spacing_in_the_crystal_Å": 4.88, "shortest_contact_between_layers_Å": 2.41}, "structure": {"free_layer": {"layer_group_in_its_standard_setting": "pm2_1n", "cell": {"a": 4.623, "b": 6.78, "gamma": 90.0}, "columns": ["element", "x", "y", "height_Å"], "atoms": [["As", 0.0119, 0.5, -1.494], ["As", 0.9926, 0.0, -0.651], ["As", 0.4926, 0.5, 0.651], ["As", 0.5119, 0.0, 1.494], ["O", 0.0651, 0.2018, -1.53], ["O", 0.0651, 0.7982, -1.53], ["O", 0.6383, 0.5, -0.958], ["O", 0.6297, 0.0, -0.231], ["O", 0.1297, 0.5, 0.231], ["O", 0.1383, 0.0, 0.958], ["O", 0.5651, 0.2982, 1.53], ["O", 0.5651, 0.7018, 1.53]], "relaxed_in": "r²SCAN+rVV10"}, "bulk_crystal": {"cell": {"a": 4.765, "b": 4.883, "c": 8.23, "beta": 119.64}, "sites": [["As", "2a", 0, 0.0832, 0], ["As", "2a", 0.4096, 0.3477, 0.4203], ["O", "2a", 0.0105, 0.3016, 0.8523], ["O", "2a", 0.066, 0.2445, 0.2018], ["O", "2a", 0.2512, 0.1987, 0.5599], ["O", "2a", 0.6165, 0.0284, 0.4163]], "relaxed_in": "r²SCAN+rVV10", "starting_structure": "a calculated one from the Alexandria database"}}, "ground_state": {"method": "r²SCAN+rVV10", "program": "dft", "energy_above_hull_meV_per_atom": 50, "magnetic_order": "none"}, "notes_on_the_results": {"notes": ["As the free layer relaxes it breaks or forms bonds (As–O goes from 3.29 to 2.04 Å), so it's no longer the crystal's layer. So the relaxed layer's figures are unreliable, and none is given as a value. Its structure is given as its runs left it.", "The layer changes its shape when it's freed, with atoms moving by up to 1.0 Å.", "The layer's gap comes out indirect, with its valence top at a point near k = (0.02, 0.46) and its conduction bottom at a point near k = (0.23, 0.49), but by under 0.1 eV, too little for the method to settle.", "In HSE06, by the DFT code, at the same positions and without spin–orbit coupling, the layer's gap is 5.22 eV, direct or nearly so. The crystal's gap in HSE06 is 4.96 eV.", "The shortest contact between the crystal's layers is As–O, which may be partly a chemical bond, unlike those in the van der Waals crystals of our tests.", "The remaining notes are on the crystal's structure and ground state.", "The crystal lies 50 meV per atom above another structure of this formula, a measured one (COD 9007637) in space group Pnma."]}, "run_times": {"this_property": ["r²SCAN+rVV10 single point, 4 runs (12 atoms): from 11 s to 20 s (both of those: 20 k-points, cell with vacuum) on 4 vCPUs (Intel Xeon), summing to 65 s.", "r²SCAN+rVV10 single point, 7 runs (12 atoms, 120 k-points): 6 to 8 s each on 16 vCPUs (Intel Xeon), summing to 48 s.", "r²SCAN+rVV10 relaxation in a fixed cell, 10 runs (12 atoms, 20 k-points, cell with vacuum): from 9 s (7 steps) to 27 s (8 steps) on 16 vCPUs (Intel Xeon), summing to 2.3 min.", "r²SCAN+rVV10 single point with band energies, 6 runs (12 atoms, 20 k-points, cell with vacuum): from 12 s (bands at 42 k-points) to 42 s (bands at 67 k-points) on 16 vCPUs (Intel Xeon), summing to 2.1 min.", "HSE06 single point with band energies, 2 runs (12 atoms): 13 s (36 k-points, bands at 7 k-points) and 37 s (12 k-points, bands at 8 k-points, cell with vacuum) on 16 vCPUs (Intel Xeon).", "Together these used 1.7 vCPU-hours."]}}